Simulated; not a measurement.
{"formula": "Cr3MnGa2", "space_group": "P4mm", "property": "band gap", "method": {"name": "HSE06, without phonons or spin–orbit coupling", "program": "dft", "known_error": "In our tests HSE06 closed several narrow gaps, of up to 0.3 eV, and an optical one of 0.75 eV. A zero can also be false where the real crystal has a lower symmetry."}, "notes": ["The remaining notes are on the crystal's structure and ground state.", "r²SCAN puts the magnetic metals Cr, Fe and Co too low in energy beside many of their compounds, so one that has been made can seem unstable, most of all where that element is among its competing phases.", "r²SCAN can give a metal moments that are too large, or that the real one lacks, and can choose the wrong order.", "r²SCAN's large moments on Cr made several metals' volumes over 5% too large in our tests."], "caution": "The crystal's structure or ground state is in some doubt; see the notes after the results.", "values": {"band_gap_eV": 0.0}, "structure": {"cell": {"a": 3.088, "c": 8.771}, "sites": [["Cr", "1a", 0, 0, 0], ["Cr", "1a", 0, 0, 0.3425], ["Cr", "1b", 0.5, 0.5, 0.4975], ["Mn", "1b", 0.5, 0.5, 0.8399], ["Ga", "1a", 0, 0, 0.6703], ["Ga", "1b", 0.5, 0.5, 0.1727]], "relaxed_in": "r²SCAN", "starting_structure": "a calculated one, made by putting other elements into a structure from the Materials Project or the Crystallography Open Database and relaxing it with the learned potential PET-OMat"}, "ground_state": {"method": "r²SCAN", "program": "dft", "energy_above_hull_meV_per_atom": 39, "band_gap_eV": 0.0, "magnetic_order": "ferrimagnetic", "kind_of_order_is_decided_in_this_method": false}, "notes_on_the_results": {"notes": ["Neither spin has a gap at the Fermi level in HSE06.", "The remaining notes are on the crystal's structure and ground state.", "The magnetic order is undecided, since the lowest states are too close to rank with confidence."]}, "run_times": {"this_property": ["HSE06 single point with band energies (6 atoms, 243 k-points, bands at 13 k-points, spin-polarised): 55 s on 16 vCPUs (AMD EPYC).", "HSE06 single point (6 atoms, 243 k-points, spin-polarised): 45 s on 16 vCPUs (AMD EPYC).", "Together these used 27 vCPU-minutes."]}}